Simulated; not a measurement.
{"formula": "Ca2FeWO6", "space_group": "P1", "property": "effective masses", "method": {"name": "r²SCAN+U without spin–orbit coupling or phonons, as the bare bands' conductivity masses, averaged over each edge's carriers at 300 K", "program": "The DFT code and BoltzTraP2 26.3.1"}, "notes": ["A carrier's mass is the harmonic mean over directions.", "The distance to the next band is the least at one k-point, among the states within 0.1 eV of the edge.", "Spin–orbit coupling on its heavy atoms can change the masses markedly.", "The moments are held in their order, which a real crystal may have lost at 300 K. Another order, even of nearly the same energy, can halve or double a heavy mass.", "Values are capped at 50 mₑ. A heavier mass is only rough, and the interpolation's noise can make it far too light.", "These masses can depend strongly on the U, and with the same U two codes differed by a quarter in one of our tests. Real carriers in such a crystal may hop as small polarons, which are left out.", "The remaining notes are on the crystal's structure and ground state.", "In our tests on oxides, the gap in r²SCAN with a U missed measured ones by 0.5 eV on average, and was about as often too wide as too narrow.", "r²SCAN+U can choose the wrong magnetic order, or give one to a crystal that really has none."], "caution": "Some of these results are doubtful; see the notes after them.", "values": {"electron_mass_mₑ": 3.7, "electron_masses_by_direction_mₑ": {"at 3° from c": 1.6, "at 13° from a": 7.0, "at 13° from the normal to the ac plane": 18}, "electron_density_of_states_mass_mₑ": 6.6, "effective_density_of_conduction_states_at_300_K_per_cm3": 4.2e+20, "distance_to_the_next_conduction_band_of_its_spin_eV": 0.03, "hole_mass_mₑ": 8.7, "hole_masses_by_direction_mₑ": {"at 7° from [110]": 3.5, "at 14° from the normal to the ab plane": 20, "at 13° from [1−10]": "over 50"}, "hole_density_of_states_mass_mₑ": 8.8, "effective_density_of_valence_states_at_300_K_per_cm3": 6.5e+20, "distance_to_the_next_valence_band_of_its_spin_eV": 1.21}, "structure": {"cell": {"a": 5.545, "b": 5.54, "c": 5.486, "alpha": 119.4, "beta": 90.95, "gamma": 119.57}, "sites": [["Ca", "1a", 0, 0, 0], ["Ca", "1a", 0.4967, 0.996, 0.4947], ["Fe", "1a", 0.2614, 0.5264, 0.7893], ["W", "1a", 0.7668, 0.5347, 0.3007], ["O", "1a", 0.0125, 0.4599, 0.082], ["O", "1a", 0.0935, 0.0095, 0.5587], ["O", "1a", 0.4507, 0.0692, 0.0771], ["O", "1a", 0.5509, 0.6442, 0.5622], ["O", "1a", 0.6124, 0.6284, 0.073], ["O", "1a", 0.9187, 0.4689, 0.5714]], "relaxed_in": "r²SCAN+U (U = 2.5 eV on Fe and 3 eV on W)", "starting_structure": "a calculated one from the Materials Project"}, "ground_state": {"method": "r²SCAN+U", "program": "dft", "energy_above_hull_meV_per_atom": 26, "magnetic_order": "antiferromagnetic"}, "notes_on_the_results": {"notes": ["Holes: 3.49 mₑ at 7° from [110], 19.8 at 14° from the normal to the ab plane and 110 at 13° from [1−10], with a harmonic mean of 8.68. Their density-of-states mass, with all bands and valleys, is 8.79 mₑ. At the edge's own wavevector, the next band of its spin lies 1.32 eV lower. Among the states within 0.1 eV of the edge, that vertical distance falls to about 1.21 eV.", "The magnetic cell is twice as large as the crystal's primitive cell. That folds the bands, so the next band can be the same one, brought from another wavevector.", "The remaining notes are on the crystal's structure and ground state.", "The crystal lies 26 meV per atom above another structure of this formula, one from the Materials Project in space group P2_1/c.", "The lowest calculated mixture of competing phases rests on the fitted energy of Fe, with which that metal's compounds are usually off by 0.1 eV for each of its atoms, and seldom by over 0.3. Alloys and other metal-rich compounds of Fe are left out in r²SCAN+U, and one of them might lower the mixture."], "on_the_method": {"known_error": "We have no test on magnets or on bands as narrow as its electrons' and holes', whose masses depend strongly on the functional and the U, and whose real carriers often hop as small polarons."}}, "run_times": {"this_property": ["r²SCAN+U single point with band energies, 5 runs (20 atoms, 196 k-points, spin-polarised): from 48 s (bands at 124 k-points) to 4.5 min (bands at 122 k-points) on 16 vCPUs, summing to 12 min.", "BoltzTraP2, band interpolation and Boltzmann transport (20 atoms, 12 bands, 512 irreducible k-points): 11 s on 4 vCPUs (AMD EPYC).", "Together these used 3.3 vCPU-hours."]}}